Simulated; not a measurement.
{"property": "the equilibrium shape of a monolayer island, and the repulsion between steps, from series of vicinal faces", "crystal": "fcc Co", "terrace": "(111)", "series": ["Steps on fcc Co(111), by the step's direction"], "method": "Plane-wave PAW DFT in VASP 6.6.1, in r²SCAN+rVV10, PBEsol, RPBE and LDA, with the dataset Co (made for PBE), a cutoff of 400 eV and 0.3 eV of first-order Methfessel–Paxton smearing, from which the energies are extrapolated to none. In rVV10, b is 11.95. PBEsol relaxed the atoms, keeping their symmetry, until no force passed 0.010 eV/Å, with rough real-space projectors and 14 to 57 k-points in the whole zone. Each method's energy is a single point on that structure, stretched to the method's own bulk lattice, on 68 to 297 k-points in PBEsol and as dense a mesh in the others. Each slab's energy includes a small correction for the truncation of its Ewald sum. The runs began ferromagnetic, with collinear spins. There is no spin–orbit, zero-point or thermal term. No reconstruction was tried, though some real faces and edges have one. The slabs are about 18 Å thick.", "definitions": "A step's energy is that of a vicinal face, which is a regular staircase of steps one layer high, less that of its terraces, from flat slabs, for each length of step. Where an edge can end in several ways the lowest counts. Elastic and dipolar forces between steps add a strength over the squared width to the lone step's energy. The fit takes that form. Its ± adds in quadrature its standard error, from few points, and its change when the terraces' energy comes from the two flat slabs of the nearest thicknesses in place of a line through all. It leaves out other errors that the points share. These terraces are narrow, and electronic interactions, which can have either sign, may outweigh that term, so a strength isn't resolved if it's within about three errors of zero, or if the energies change little more with the width than in the numerical checks. The ratios and the shape use each step's widest terraces, and not the fit. The shape is Wulff's construction for a large island one layer high at 0 K, from these directions alone. At real temperatures kinks round its corners.", "known_errors": "This method missed our check against eight ratios of step energies from measured island shapes, which are at finite temperature. r²SCAN+rVV10's median error was 14% (PBEsol 12%, LDA 10%, RPBE 21%), against our mark of 5%, and 15% for guessing that all steps are alike. It was within 7% on Cu(111), Cu(100), Al(111) and Pb(111), and 22% high on Pt(111). Those figures are for Al's first slabs, which were 18 Å thick. At 24 Å, with a denser k-mesh and wider smearing, r²SCAN+rVV10's ratio for Al(111) goes from 3% low to 7% low, which puts the wrong step lowest. In PBEsol tests, steps' energies on Cu(111), Cu(100), Ru(0001), Mo(110) and Ir(111) stayed within ±1.5% in slabs 16 to 24 Å thick. Al's were up to 17% higher at 18 Å than at 24 Å with a denser k-mesh and wider smearing. From 24 to 36 Å, four of Al's then stayed within ±3%. One on Ir(110) varied by ±9% from 18 to 30 Å, one on Pb(100) by ±10% from 18 to 24 Å, and one on Pb(111) by ±13% from 18 to 36 Å. On wide terraces of Cu and Ag, a k-mesh 1.7 times as dense each way moved them by 1 to 3%. So a ratio within about 5% of one isn't resolved. For cobalt, r²SCAN+rVV10 may be unreliable. Unlike PBEsol, RPBE and the LDA, it puts the fcc crystal below the hcp one in our runs, and its energies of steps on fcc Co(100) are 53 to 71% above PBEsol's.", "steps": {"the A step (close-packed, with a square microfacet)": {"vicinal_faces": ["(112)", "(335)", "(223)", "(557)"], "terraces'_widths_in_PBEsol_ang": [5.7, 7.8, 9.9, 12.0], "energies_meV_per_ang": {"r²SCAN+rVV10": [170.1, 170.8, 170.2, 171.7], "PBEsol": [213.6, 215.9, 215.2, 216.0], "RPBE": [167.2, 168.0, 167.3, 169.2], "LDA": [230.7, 233.3, 233.3, 232.9]}, "each_one's_largest_change_in_PBEsol_on_a_thinner_slab_or_a_coarser_k_mesh_meV_per_ang": [0.8, 0.6, 0.9, 1.5], "fitted_lone_step's_energy_meV_per_ang": {"r²SCAN+rVV10": "171.4 ± 0.8", "PBEsol": "216.7 ± 2.5", "RPBE": "168.8 ± 1.8", "LDA": "234.2 ± 2.4"}, "fitted_strength_of_repulsion_meV_ang": {"r²SCAN+rVV10": "-46 ± 37", "PBEsol": "-93 ± 57", "RPBE": "-60 ± 58", "LDA": "-100 ± 57"}, "sides_that_symmetry_makes_alike": 3, "share_of_the_island's_outline_percent": {"r²SCAN+rVV10": 41, "PBEsol": 33, "RPBE": 33, "LDA": 34}}, "the B step (close-packed, with a triangular microfacet)": {"vicinal_faces": ["(331)", "(221)", "(553)", "(775)"], "terraces'_widths_in_PBEsol_ang": [4.9, 7.1, 9.2, 13.4], "energies_meV_per_ang": {"r²SCAN+rVV10": [178.2, 177.4, 175.0, 178.1], "PBEsol": [191.4, 190.4, 190.9, 191.1], "RPBE": [149.1, 149.2, 149.2, 149.9], "LDA": [206.1, 204.0, 205.4, 205.2]}, "each_one's_largest_change_in_PBEsol_on_a_thinner_slab_or_a_coarser_k_mesh_meV_per_ang": [0.8, 1.8, 0.4, 1.5], "fitted_lone_step's_energy_meV_per_ang": {"r²SCAN+rVV10": "176.4 ± 1.6", "PBEsol": "190.7 ± 2.5", "RPBE": "149.7 ± 1.6", "LDA": "204.7 ± 2.4"}, "fitted_strength_of_repulsion_meV_ang": {"r²SCAN+rVV10": "38 ± 65", "PBEsol": "12 ± 44", "RPBE": "-16 ± 31", "LDA": "25 ± 50"}, "sides_that_symmetry_makes_alike": 3, "share_of_the_island's_outline_percent": {"r²SCAN+rVV10": 36, "PBEsol": 52, "RPBE": 52, "LDA": 53}}, "the open step along [11-2]": {"vicinal_faces": ["(132)", "(243)", "(354)", "(9 13 11)"], "terraces'_widths_in_PBEsol_ang": [4.9, 7.3, 9.8, 13.5], "energies_meV_per_ang": {"r²SCAN+rVV10": [190.0, 188.6, 187.4, 188.8], "PBEsol": [224.2, 225.0, 225.4, 225.6], "RPBE": [175.4, 175.5, 175.8, 176.6], "LDA": [242.6, 242.9, 242.9, 243.8]}, "each_one's_largest_change_in_PBEsol_on_a_thinner_slab_or_a_coarser_k_mesh_meV_per_ang": [0.3, 0.2, 0.6, 1.7], "fitted_lone_step's_energy_meV_per_ang": {"r²SCAN+rVV10": "187.8 ± 0.8", "PBEsol": "225.8 ± 2.5", "RPBE": "176.3 ± 1.6", "LDA": "243.5 ± 2.3"}, "fitted_strength_of_repulsion_meV_ang": {"r²SCAN+rVV10": "50 ± 31", "PBEsol": "-40 ± 40", "RPBE": "-29 ± 32", "LDA": "-23 ± 39"}, "sides_that_symmetry_makes_alike": 6, "share_of_the_island's_outline_percent": {"r²SCAN+rVV10": 23, "PBEsol": 14, "RPBE": 15, "LDA": 13}}}, "lowest_step": {"r²SCAN+rVV10": "the A step (close-packed, with a square microfacet)", "PBEsol": "the B step (close-packed, with a triangular microfacet)", "RPBE": "the B step (close-packed, with a triangular microfacet)", "LDA": "the B step (close-packed, with a triangular microfacet)"}, "ratios_of_energies_to_that_of_the B step (close-packed, with a triangular microfacet)": {"the A step (close-packed, with a square microfacet)": {"r²SCAN+rVV10": 0.96, "PBEsol": 1.13, "RPBE": 1.13, "LDA": 1.14}, "the open step along [11-2]": {"r²SCAN+rVV10": 1.06, "PBEsol": 1.18, "RPBE": 1.18, "LDA": 1.19}}, "island's_greatest_width_divided_by_its_least": {"r²SCAN+rVV10": 1.09, "PBEsol": 1.11, "RPBE": 1.11, "LDA": 1.12}, "bulk_lattices_ang": {"r²SCAN+rVV10": {"a": 3.503}, "PBEsol": {"a": 3.462}, "RPBE": {"a": 3.552}, "LDA": {"a": 3.426}}, "bulk_moments_muB": {"r²SCAN+rVV10": 1.88, "PBEsol": 1.62, "RPBE": 1.7, "LDA": 1.53}, "run_times": ["r²SCAN+rVV10 fit of a bulk lattice, in VASP (1 atoms): 258 s on 16 vCPUs (AMD EPYC).", "PBEsol fit of a bulk lattice, in VASP (1 atoms): 46 s on 16 vCPUs (Intel Xeon).", "RPBE fit of a bulk lattice, in VASP (1 atoms): 104 s on 16 vCPUs (AMD EPYC).", "LDA fit of a bulk lattice, in VASP (1 atoms): 99 s on 16 vCPUs (AMD EPYC).", "PBEsol relaxation of a slab, in VASP, 20 runs (4 to 30 atoms): 166 to 3,579 s each on 16 vCPUs (AMD EPYC, Intel Xeon).", "r²SCAN+rVV10 single point of a slab, in VASP, 15 runs (4 to 30 atoms): 410 to 10,758 s each on 16 vCPUs (AMD EPYC, Intel Xeon).", "PBEsol single point of a slab, in VASP, 25 runs (4 to 30 atoms): 155 to 5,614 s each on 16 vCPUs (AMD EPYC, Intel Xeon).", "RPBE single point of a slab, in VASP, 14 runs (4 to 30 atoms): 95 to 2,959 s each on 16 vCPUs (AMD EPYC, Intel Xeon).", "LDA single point of a slab, in VASP, 16 runs (4 to 30 atoms): 125 to 4,674 s each on 16 vCPUs (AMD EPYC, Intel Xeon).", "PBEsol relaxation of a slab, in VASP, 14 runs (33 to 99 atoms): 760 to 6,860 s each on 32 vCPUs (AMD EPYC, Intel Xeon).", "r²SCAN+rVV10 single point of a slab, in VASP, 9 runs (33 to 99 atoms): 6,510 to 78,381 s each on 32 vCPUs (AMD EPYC, Intel Xeon).", "PBEsol single point of a slab, in VASP, 23 runs (33 to 99 atoms): 1,746 to 45,260 s each on 32 vCPUs (AMD EPYC, Intel Xeon).", "RPBE single point of a slab, in VASP, 9 runs (33 to 99 atoms): 2,309 to 36,858 s each on 32 vCPUs (AMD EPYC, Intel Xeon).", "LDA single point of a slab, in VASP, 9 runs (33 to 99 atoms): 2,461 to 35,086 s each on 32 vCPUs (AMD EPYC, Intel Xeon).", "PBEsol relaxation of a slab, in VASP, which ended unfinished (99 atoms): 7,366 s on 32 vCPUs (Intel Xeon)."]}